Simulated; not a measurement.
{"formula": "Sc3Rh5", "space_group": "Cmmm", "property": "plasma frequency and Fermi velocity", "method": {"name": "r²SCAN", "program": "The DFT code and BoltzTraP2 26.3.1", "known_error": "In our tests on 28 metals, its plasma frequencies missed the measured ones by 13% in the median and were mostly too high, most of all in the magnets Fe and FeSn, at 1.7 and 2.6 times the measured."}, "notes": ["BoltzTraP2 interpolated the bands from 1879 irreducible k-points. The sums over the Fermi surface are at 300 K, without spin–orbit coupling. The plasma frequency is Drude's, unscreened. All electrons are taken to have one mean free path λ, which isn't calculated. Correlations that make electrons heavier are left out."], "values": {"plasma_frequency_eV": 4.2, "rms_fermi_velocity_1e5_m_per_s": 3.75, "resistivity_times_mean_free_path_1e-16_ohm_m2": 11.7, "lowest_plasma_frequency_eV": 3.67, "highest_plasma_frequency_eV": 4.76, "resistivity_times_mean_free_path_along_best_axis_1e-16_ohm_m2": 9.19, "resistivity_times_mean_free_path_along_worst_axis_1e-16_ohm_m2": 15.5}, "structure": {"cell": {"a": 7.058, "b": 8.406, "c": 4.22}, "sites": [["Sc", "2a", 0, 0, 0], ["Sc", "4j", 0, 0.286, 0.5], ["Rh", "2b", 0.5, 0, 0], ["Rh", "4e", 0.25, 0.25, 0], ["Rh", "4h", 0.2211, 0, 0.5]], "relaxed_in": "r²SCAN", "starting_structure": "a calculated one from the Alexandria database"}, "ground_state": {"method": "r²SCAN", "program": "dft", "energy_above_hull_meV_per_atom": 43, "magnetic_order": "none"}, "notes_on_the_results": {"notes": ["The plasma frequency is 4.76 eV along b, 4.09 along a and 3.67 along c, with a root mean square of 4.20. On their own k-mesh, these sums have 0.75 states per eV and atom at the Fermi level.", "The resistivity times λ is 9.19 × 10⁻¹⁶ Ω m² along b, 11.9 along a and 15.5 along c, with a harmonic mean of 11.7."]}, "run_times": {"this_property": ["r²SCAN single point with band energies (8 atoms, 360 k-points, bands at 112 k-points): 17 s on 4 vCPUs (AMD EPYC).", "r²SCAN single point with band energies, 7 runs (8 atoms, 360 k-points): from 8 s (bands at 275 k-points) to 21 s (bands at 940 k-points) on 16 vCPUs (AMD EPYC), summing to 94 s.", "BoltzTraP2, band interpolation and Boltzmann transport, 4 runs (8 atoms, 6 bands): from 5 s (112 irreducible k-points) to 29 s (1,879 irreducible k-points) on 4 vCPUs (AMD EPYC), summing to 47 s.", "Together these used 29 vCPU-minutes."]}}